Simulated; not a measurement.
{"material": "amorphous Al₀.₇Ga₀.₃O₁.₀₉N₀.₂₇ on Ge", "family": "amorphous insulators on silicon, germanium and other cubic channels", "design": {"channel": "Ge", "host": "Al", "guest": "Ga", "share": 0.3, "nitrogen": 0.2}, "what": "one cell of amorphous Al₀.₇Ga₀.₃O₁.₀₉N₀.₂₇", "formula": "Al37Ga16N15O57", "method": "Quenched from the melt with the learned potential PET-MAD, which also gave the vibrations, and relaxed with its cell in r²SCAN (our DFT code). The gap with vibrations is from one snapshot, so its difference from the gap at rest is noisy. A gap is at Γ. It passes over one filled level for every 20 anions, and up to as many empty ones that are spread over fewer than ten atoms. Our DFT code is version 0.2.0, and VASP is version 6.6.1, in our patched build r10. PET-MAD gives forces in two ways, as the gradient of its energy and by a quicker direct prediction, which needn't agree with it. This cell was quenched with the gradient, and the glasses in the method's own check against measurements with the direct forces. The optical permittivity is from r²SCAN in VASP.", "check_against_measurements": {"summary": "This method failed its check, against internal photoemission from one group on 12 channels and photoemission from seven groups on silicon. Between channels, a change in the insulator's conduction edge over the channel's valence edge was 0.68 eV off (root mean square), where 0.5 was allowed and predicting no change gives 0.70. A change of insulator was 0.69 eV off for electrons, against 0.64, and 0.87 for holes, against 0.92. Without silica, both were about twice as far off as predicting no change. Against internal photoemission, the conduction edges of insulators other than silica lay 0.5 eV too low on silicon, on average, and 0.5 eV too high on germanium. Barriers for holes were 0.7 eV too high on average, and Al₂O₃'s and HfO₂'s on silicon 0.9 to 2.3 eV too high. Nine of the alloy channels weren't compared, SiGe among them. The channel's gap, which the barrier for electrons subtracts, is unchecked, as are the density, the permittivity and the bonds.", "properties": {}}, "caveats": ["By our own rule, a cell is partly crystallised if its cations' strongest Bragg peak is over half a perfect crystal's. Glassy ones have 0.15 to 0.4 of it, and some lie between.", "The hybrid's gaps of these glasses can miss those of real films by about 2 eV either way. Silica's is 9.9 eV against a measured 8.9 (Afanas'ev and Stesmans, 2000)."], "quench_ps": 14.4, "partly_crystallised": false, "density_g_cm3": 3.714, "optical_permittivity_zz": 3.282, "gap_ev": {"r2scan": 3.182, "hse06": 4.148, "dielectric_dependent_pbe0": 5.374, "dielectric_dependent_pbe0_with_vibrations": 5.055}, "cations": {"Al": {"anions_around": 4.541, "median_bond_angstrom": 1.831}, "Ga": {"anions_around": 4.125, "median_bond_angstrom": 1.916}}, "largest_force_left_ev_angstrom": 0.047, "structure_from_learned_potential": {"lattice_angstrom": [[11.326, 0.0, 0.0], [0.0, 11.326, 0.0], [0.0, 0.0, 11.326]], "sites_fractional": [["Ga", 0.0757, 0.1924, 0.7581], ["O", 0.3105, 0.5563, 0.4233], ["Ga", 0.605, 0.0323, 0.3733], ["O", 0.8919, 0.0965, 0.4679], ["Al", 0.8578, 0.8338, 0.9641], ["O", 0.612, 0.422, 0.432], ["O", 0.713, 0.8081, 0.9056], ["Al", 0.2536, 0.3711, 0.8947], ["Al", 0.8684, 0.9432, 0.4465], ["O", 0.0894, 0.5692, 0.8021], ["O", 0.2373, 0.912, 0.4076], ["O", 0.212, 0.7001, 0.5508], ["Ga", 0.5361, 0.2967, 0.3533], ["Al", 0.3629, 0.6387, 0.5603], ["O", 0.9083, 0.9357, 0.8599], ["Al", 0.8353, 0.0842, 0.8638], ["O", 0.3544, 0.0901, 0.2788], ["Ga", 0.7893, 0.5219, 0.7434], ["O", 0.8689, 0.3116, 0.4491], ["Al", 0.9955, 0.9505, 0.7167], ["O", 0.5472, 0.4036, 0.8267], ["O", 0.3394, 0.3857, 0.7604], ["O", 0.8486, 0.8718, 0.1143], ["Al", 0.4487, 0.3604, 0.0889], ["N", 0.2745, 0.7447, 0.9408], ["O", 0.1876, 0.5876, 0.1463], ["Al", 0.6162, 0.5525, 0.5212], ["Ga", 0.1646, 0.0548, 0.468], ["N", 0.5701, 0.9354, 0.2195], ["O", 0.6012, 0.3287, 0.0486], ["O", 0.0499, 0.5343, 0.576], ["Al", 0.7249, 0.3423, 0.5122], ["Al", 0.2275, 0.6214, 0.8449], ["O", 0.5103, 0.2159, 0.6695], ["O", 0.7287, 0.2542, 0.8622], ["O", 0.9783, 0.5346, 0.1604], ["Al", 0.4395, 0.2686, 0.8109], ["Al", 0.5997, 0.5662, 0.1771], ["O", 0.4865, 0.9153, 0.8747], ["N", 0.6596, 0.1912, 0.3696], ["Al", 0.0473, 0.4328, 0.7062], ["O", 0.4061, 0.2488, 0.4529], ["Ga", 0.1214, 0.8169, 0.3346], ["Ga", 0.95, 0.3404, 0.912], ["N", 0.105, 0.3347, 0.8434], ["O", 0.3285, 0.6264, 0.7271], ["Al", 0.254, 0.8426, 0.0726], ["N", 0.3192, 0.8791, 0.6942], ["Al", 0.6273, 0.1798, 0.9984], ["O", 0.0277, 0.0736, 0.1441], ["Al", 0.3255, 0.6182, 0.061], ["O", 0.7424, 0.2328, 0.6224], ["Al", 0.1791, 0.823, 0.6384], ["Al", 0.3928, 0.7884, 0.8237], ["O", 0.2733, 0.5151, 0.9461], ["O", 0.7227, 0.4728, 0.6064], ["O", 0.8173, 0.0406, 0.2578], ["O", 0.3338, 0.9752, 0.0536], ["O", 0.0501, 0.6838, 0.4013], ["N", 0.0403, 0.2838, 0.6139], ["O", 0.1472, 0.3224, 0.1525], ["Al", 0.1122, 0.4611, 0.2051], ["Al", 0.6484, 0.1838, 0.7415], ["O", 0.6182, 0.6966, 0.0909], ["O", 0.2867, 0.0953, 0.5839], ["O", 0.7194, 0.4867, 0.2141], ["Al", 0.4497, 0.5128, 0.7592], ["Ga", 0.055, 0.3162, 0.4527], ["O", 0.443, 0.7613, 0.5004], ["N", 0.8707, 0.66, 0.7147], ["O", 0.5322, 0.6347, 0.3054], ["Ga", 0.3646, 0.9044, 0.5211], ["Ga", 0.7713, 0.768, 0.6398], ["O", 0.9024, 0.4123, 0.7694], ["Al", 0.2666, 0.0307, 0.7283], ["Al", 0.4255, 0.0551, 0.9376], ["Al", 0.049, 0.6698, 0.1076], ["N", 0.7485, 0.0743, 0.0257], ["O", 0.964, 0.7125, 0.9699], ["O", 0.682, 0.6928, 0.5157], ["O", 0.101, 0.9533, 0.5828], ["Ga", 0.9727, 0.6904, 0.562], ["O", 0.9852, 0.9112, 0.3446], ["N", 0.1043, 0.8202, 0.161], ["Al", 0.1511, 0.5731, 0.4559], ["Al", 0.4325, 0.0247, 0.1704], ["O", 0.3606, 0.7565, 0.1579], ["Al", 0.8227, 0.1829, 0.3421], ["Al", 0.7242, 0.9719, 0.1524], ["O", 0.8325, 0.3967, 0.0056], ["N", 0.5002, 0.9977, 0.5026], ["O", 0.3675, 0.2985, 0.9711], ["Ga", 0.59, 0.84, 0.5193], ["O", 0.7079, 0.0394, 0.7756], ["N", 0.9072, 0.2653, 0.2175], ["N", 0.4083, 0.3417, 0.2514], ["O", 0.7128, 0.9172, 0.4322], ["N", 0.9014, 0.8507, 0.5787], ["O", 0.1231, 0.0403, 0.7849], ["O", 0.1093, 0.4468, 0.3636], ["O", 0.7096, 0.5496, 0.8885], ["Al", 0.4374, 0.1417, 0.5569], ["Al", 0.9923, 0.6868, 0.8165], ["Al", 0.8929, 0.1972, 0.5901], ["O", 0.5412, 0.1548, 0.8702], ["Al", 0.069, 0.2066, 0.2174], ["N", 0.448, 0.5239, 0.1173], ["O", 0.5018, 0.6673, 0.8481], ["O", 0.9435, 0.1779, 0.9374], ["O", 0.4867, 0.5483, 0.6061], ["N", 0.1442, 0.192, 0.3683], ["O", 0.3376, 0.1246, 0.8253], ["O", 0.072, 0.8015, 0.7481], ["Al", 0.6798, 0.3941, 0.9253], ["Al", 0.3115, 0.2268, 0.328], ["O", 0.5011, 0.1161, 0.0703], ["Ga", 0.5151, 0.7761, 0.2093], ["Al", 0.629, 0.6764, 0.9353], ["Ga", 0.3998, 0.5137, 0.2887], ["Al", 0.6309, 0.9128, 0.8144], ["Al", 0.9756, 0.935, 0.1908], ["Ga", 0.8519, 0.4199, 0.1666], ["Ga", 0.8814, 0.1539, 0.092], ["O", 0.6286, 0.8335, 0.6826], ["O", 0.9229, 0.104, 0.7169]]}, "structure_after_r2scan": {"lattice_angstrom": [[11.413, -0.087, 0.083], [-0.087, 11.235, -0.086], [0.083, -0.086, 11.287]], "sites_fractional": [["Ga", 0.0739, 0.191, 0.7549], ["O", 0.3107, 0.5513, 0.4248], ["Ga", 0.6074, 0.032, 0.3757], ["O", 0.8914, 0.097, 0.4657], ["Al", 0.8566, 0.8334, 0.9619], ["O", 0.6155, 0.4223, 0.4309], ["O", 0.7119, 0.8086, 0.9046], ["Al", 0.2526, 0.3678, 0.8966], ["Al", 0.8675, 0.9418, 0.45], ["O", 0.0893, 0.5686, 0.8039], ["O", 0.2399, 0.9097, 0.4047], ["O", 0.217, 0.6979, 0.5515], ["Ga", 0.5381, 0.2973, 0.3522], ["Al", 0.3647, 0.6358, 0.561], ["O", 0.9074, 0.9344, 0.8565], ["Al", 0.8349, 0.0825, 0.8615], ["O", 0.3584, 0.0883, 0.284], ["Ga", 0.7912, 0.5184, 0.7429], ["O", 0.87, 0.3127, 0.4521], ["Al", 0.9926, 0.9483, 0.7101], ["O", 0.5469, 0.4048, 0.8294], ["O", 0.3412, 0.384, 0.7624], ["O", 0.8472, 0.8709, 0.1129], ["Al", 0.4483, 0.3603, 0.0891], ["N", 0.2739, 0.7451, 0.9419], ["O", 0.1847, 0.5923, 0.1455], ["Al", 0.6183, 0.5491, 0.5256], ["Ga", 0.1691, 0.0549, 0.4658], ["N", 0.5705, 0.9372, 0.221], ["O", 0.6005, 0.3305, 0.0492], ["O", 0.0507, 0.5338, 0.5778], ["Al", 0.7221, 0.336, 0.5104], ["Al", 0.2271, 0.6191, 0.847], ["O", 0.5122, 0.2152, 0.6706], ["O", 0.7274, 0.2551, 0.8624], ["O", 0.9768, 0.5385, 0.1614], ["Al", 0.4408, 0.2692, 0.813], ["Al", 0.5989, 0.5679, 0.1761], ["O", 0.4851, 0.914, 0.8759], ["N", 0.6624, 0.1941, 0.374], ["Al", 0.049, 0.432, 0.7054], ["O", 0.4096, 0.2508, 0.4552], ["Ga", 0.1182, 0.8187, 0.3333], ["Ga", 0.9501, 0.341, 0.9112], ["N", 0.1048, 0.334, 0.842], ["O", 0.3297, 0.6281, 0.7293], ["Al", 0.2539, 0.8439, 0.0747], ["N", 0.3196, 0.8799, 0.693], ["Al", 0.6285, 0.18, 0.9974], ["O", 0.0265, 0.0752, 0.1422], ["Al", 0.3244, 0.6187, 0.0625], ["O", 0.7429, 0.2293, 0.6226], ["Al", 0.1806, 0.8232, 0.6359], ["Al", 0.3911, 0.7857, 0.8216], ["O", 0.272, 0.514, 0.9472], ["O", 0.7197, 0.4673, 0.6096], ["O", 0.8178, 0.0438, 0.253], ["O", 0.3335, 0.978, 0.0559], ["O", 0.0514, 0.6865, 0.4074], ["N", 0.0425, 0.2825, 0.6116], ["O", 0.144, 0.327, 0.1458], ["Al", 0.1089, 0.4651, 0.2035], ["Al", 0.6481, 0.1824, 0.7416], ["O", 0.6163, 0.6986, 0.0903], ["O", 0.2873, 0.0967, 0.5836], ["O", 0.7182, 0.4909, 0.2118], ["Al", 0.4508, 0.5134, 0.7624], ["Ga", 0.0563, 0.3173, 0.4511], ["O", 0.4456, 0.759, 0.5006], ["N", 0.8704, 0.6591, 0.7142], ["O", 0.5307, 0.6368, 0.3049], ["Ga", 0.3664, 0.902, 0.5183], ["Ga", 0.7697, 0.7669, 0.6434], ["O", 0.904, 0.4111, 0.7688], ["Al", 0.2663, 0.0316, 0.7281], ["Al", 0.4247, 0.0558, 0.9389], ["Al", 0.0478, 0.6724, 0.1052], ["N", 0.7473, 0.0736, 0.0238], ["O", 0.9633, 0.7139, 0.9686], ["O", 0.6847, 0.6901, 0.5171], ["O", 0.1014, 0.9503, 0.5775], ["Ga", 0.9714, 0.6923, 0.5653], ["O", 0.9811, 0.9099, 0.3442], ["N", 0.1026, 0.8235, 0.1602], ["Al", 0.1519, 0.5752, 0.4579], ["Al", 0.4347, 0.0242, 0.172], ["O", 0.3597, 0.7594, 0.1593], ["Al", 0.8251, 0.184, 0.3424], ["Al", 0.7234, 0.9709, 0.1507], ["O", 0.8329, 0.3977, 0.0059], ["N", 0.502, 0.9973, 0.5045], ["O", 0.3667, 0.2978, 0.972], ["Ga", 0.592, 0.8376, 0.5203], ["O", 0.7073, 0.0382, 0.7754], ["N", 0.9083, 0.2688, 0.2176], ["N", 0.4119, 0.3407, 0.252], ["O", 0.7134, 0.9164, 0.4316], ["N", 0.898, 0.8532, 0.5826], ["O", 0.1214, 0.0391, 0.7806], ["O", 0.107, 0.4497, 0.3616], ["O", 0.7113, 0.5502, 0.8896], ["Al", 0.4384, 0.1425, 0.5569], ["Al", 0.9922, 0.6851, 0.8152], ["Al", 0.893, 0.1991, 0.5891], ["O", 0.5404, 0.1548, 0.8706], ["Al", 0.0708, 0.2096, 0.2146], ["N", 0.4453, 0.5253, 0.1174], ["O", 0.5016, 0.6643, 0.8489], ["O", 0.9409, 0.1779, 0.9364], ["O", 0.4868, 0.5467, 0.6075], ["N", 0.1479, 0.1932, 0.3654], ["O", 0.3373, 0.1237, 0.8278], ["O", 0.0683, 0.7984, 0.7394], ["Al", 0.6799, 0.3955, 0.9263], ["Al", 0.3157, 0.2269, 0.3309], ["O", 0.5029, 0.1163, 0.0715], ["Ga", 0.5128, 0.777, 0.211], ["Al", 0.6279, 0.6759, 0.9347], ["Ga", 0.4005, 0.5131, 0.2892], ["Al", 0.6291, 0.9117, 0.8163], ["Al", 0.9725, 0.9364, 0.1909], ["Ga", 0.8509, 0.4227, 0.1673], ["Ga", 0.8805, 0.1538, 0.0924], ["O", 0.6262, 0.8308, 0.684], ["O", 0.9227, 0.104, 0.7145]]}, "run_times": ["r²SCAN and HSE06 on the channel's crystal in our DFT code (8 atoms): 44 s on 16 vCPUs (Intel Xeon).", "melt and quench of the insulator on the channel with PET-MAD, 10 runs (261 atoms): 768 to 1,365 s each on 16 vCPUs (AMD EPYC, Intel Xeon).", "r²SCAN relaxation of the stack in our DFT code, 10 runs (261 atoms): 346 to 709 s each on 16 vCPUs (Intel Xeon).", "melt, quench and vibrations of the glass with PET-MAD, on its energy's gradient, 6 runs (125 atoms): 3,191 to 5,780 s each on 4 vCPUs (AMD EPYC, Intel Xeon).", "r²SCAN relaxation of the glass in our DFT code, 6 runs (125 atoms): 97 to 884 s each on 16 vCPUs (AMD EPYC, Intel Xeon).", "levels of the glass in our DFT code, once with HSE06 and twice with dielectric-dependent PBE0, 6 runs (125 atoms): 226 to 333 s each on 16 vCPUs (AMD EPYC, Intel Xeon)."]}